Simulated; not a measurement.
{"formula": "C10H4AgN2S8", "space_group": "Pnnm", "property": "band gap", "method": {"name": "HSE06, without phonons or spin–orbit coupling", "program": "dft", "known_error": "In our tests HSE06 closed several narrow gaps, of up to 0.3 eV, and an optical one of 0.75 eV. A zero can also be false where the real crystal has a lower symmetry."}, "notes": ["The calculation keeps the crystal's symmetry, so it could miss a gap that needs orbitals or charges to order, or atoms to pair."], "structure": {"cell": {"a": 4.081, "b": 20.62, "c": 8.627}, "sites": [["Ag", "2a", 0, 0, 0], ["C", "4g", 0.063, 0.2548, 0], ["C", "4g", 0.3101, 0.9216, 0], ["C", "4g", 0.4091, 0.5283, 0], ["C", "8h", 0.101, 0.6303, 0.079], ["N", "4g", 0.4827, 0.8766, 0], ["H", "4g", 0.1724, 0.7704, 0], ["H", "4g", 0.2584, 0.2187, 0], ["S", "8h", 0.0919, 0.3054, 0.1727], ["S", "8h", 0.2114, 0.0662, 0.3291]], "relaxed_in": "r²SCAN+rVV10", "starting_structure": "a measured one from the Crystallography Open Database"}, "values": {"band_gap_eV": 0.0}, "ground_state": {"method": "r²SCAN+rVV10", "program": "dft", "energy_above_hull_meV_per_atom": 404, "band_gap_eV": 0.0, "magnetic_order": "none"}, "notes_on_the_results": {"notes": ["The remaining notes are on the crystal's structure and ground state.", "The ground state's Fermi level lies about 0.4 eV below a gap of about 1.3 eV, with 2 holes between them for every 50 atoms."]}, "run_times": {"this_property": ["HSE06 single point with band energies (50 atoms, 18 k-points, bands at 9 k-points): 60 s on 32 vCPUs (AMD EPYC).", "HSE06 single point (50 atoms, 18 k-points): 36 s on 32 vCPUs (Intel Xeon).", "Together these used 51 vCPU-minutes."]}}